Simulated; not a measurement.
{"formula": "Sc3Co2NiSn3", "space_group": "P-62m", "property": "electric field gradients and quadrupole couplings", "method": {"name": "r²SCAN", "program": "our DFT code", "known_error": "In our tests on 74 crystals, none a known magnet or with a U, 83 quadrupole couplings lay typically 10% from the measured ones, but small ones can be far off, and in four salts with nearly degenerate d orbitals Fe's Mössbauer splittings were mostly 1.6 to 3 times too large."}, "notes": ["The gradients are for atoms at rest. Vzz is the tensor's principal value of largest size. A coupling is the size of eQVzz/h, for the isotope's tabulated quadrupole moment Q (Stone, IAEA, INDC(NDS)-0833, 2021).", "Spin–orbit coupling is left out, which can move the gradients at and beside Sn. In our tests it moved some heavy elements' by next to nothing, and Bi's in Bi₂Se₃ by over half.", "The gradient at Ni is less sure than the known error says. In our repeats of gradients over 0.3 × 10²¹ V/m² that passed our other checks, our DFT code's and VASP's sizes differed by over a quarter at 17 of 48 sites of Ni and 12 of 44 of Ir, against 4% of all others.", "The gradients are those of the magnetic state, whose order, uneven filling of the orbitals or slight distortion can give a site a gradient or an asymmetry that the structure's symmetry forbids. Where it makes a site's atoms differ, the largest is given. An NQR line leaves out the hyperfine field of that order, which would split it.", "The remaining notes are on the crystal's structure and ground state.", "r²SCAN puts the magnetic metals Cr, Fe and Co too low in energy beside many of their compounds, so one that has been made can seem unstable, most of all where that element is among its competing phases.", "r²SCAN can give a metal moments that are too large, or that the real one lacks, and can choose the wrong order."], "caution": "Some of these results are doubtful; see the notes after them.", "values": {"sites": {"Sc": {"Vzz_1e21_V_per_m2": 1.8, "asymmetry": 0.18, "Vzz_axis": "at right angles to c (towards a neighbouring Ni)", "isotope": "45Sc", "quadrupole_coupling_size_MHz": 9.57, "highest_NQR_line_MHz": 2.04}, "Co": {"Vzz_1e21_V_per_m2": 8.34, "asymmetry": 0.0, "isotope": "59Co", "quadrupole_coupling_size_MHz": 84.7, "highest_NQR_line_MHz": 18.1}, "Ni": {"Vzz_1e21_V_per_m2": 4.84, "asymmetry": 0.0, "isotope": "61Ni", "quadrupole_coupling_size_MHz": 19.0, "highest_NQR_line_MHz": 9.49}, "Sn": {"Vzz_1e21_V_per_m2": 13.2, "asymmetry": 0.81}}}, "structure": {"cell": {"a": 7.298, "c": 3.414}, "sites": [["Sc", "3f", 0.3949, 0, 0], ["Co", "2d", "1/3", "2/3", 0.5], ["Ni", "1a", 0, 0, 0], ["Sn", "3g", 0.727, 0, 0.5]], "relaxed_in": "r²SCAN", "starting_structure": "a calculated one from the Open Quantum Materials Database"}, "ground_state": {"method": "r²SCAN", "program": "our DFT code", "energy_above_hull_meV_per_atom": 20, "magnetic_order": "antiferromagnetic"}, "notes_on_the_results": {"notes": ["At Co, Ni and Sn, a coarser mesh of k-points may change the gradient by up to a quarter, or by 0.04 × 10²¹ V/m² where it is small.", "Where the asymmetry is near 1, Vzz's sign and axis say little."]}, "run_times": {"this_property": ["Our DFT code, r²SCAN single point with electric field gradients, 2 runs (9 atoms, spin-polarised): 69 s (1,539 k-points) and 2.0 min (2,904 k-points) on 16 vCPUs (AMD EPYC)."]}}